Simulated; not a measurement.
{"formula": "In2Sn3F8", "space_group": "C2/c", "property": "phonon spectrum", "method": {"name": "harmonic phonons by finite displacements in r²SCAN+rVV10", "program": "Our DFT code for the forces and phonopy 4.13 for the interpolation, with our own scripts for the force constants and sums", "known_error": "In our tests of r²SCAN, 11 of 136 crystals with a measured structure had an imaginary mode, and in 7 crystals whose lowest mode was at 20i to 73i cm⁻¹, VASP's lay within 9 cm⁻¹ of it."}, "notes": ["The LO–TO splitting is from Born charges and ε∞ found by perturbation theory in our DFT code with r²SCAN.", "The optical frequencies at Γ are without the shift of the longitudinal modes.", "The zone's boundary is listed only where a wave doubles the cell.", "A negative frequency is an imaginary one.", "Wavevectors q are in the reciprocal axes of the conventional cell.", "The values leave out spin–orbit coupling.", "The remaining notes are on the crystal's structure and ground state.", "The gap of a halide in r²SCAN+rVV10 is typically 25 to 35% too narrow, by our tests."], "caution": "Some of these results are doubtful; see the notes after them.", "structure": {"cell": {"a": 12.063, "b": 7.823, "c": 12.432, "beta": 103.98}, "sites": [["In", "8f", 0.2716, 0.1696, 0.3565], ["Sn", "4e", 0, 0.9228, 0.25], ["Sn", "8f", 0.1179, 0.2128, 0.0393], ["F", "8f", 0.0862, 0.0983, 0.3657], ["F", "8f", 0.1359, 0.0365, 0.1777], ["F", "8f", 0.2014, 0.3572, 0.1729], ["F", "8f", 0.227, 0.4027, 0.9614]], "relaxed_in": "r²SCAN+rVV10", "starting_structure": "a calculated one from the Alexandria database"}, "values": {"has_imaginary_modes": null, "highest_frequency_cm-1": 479, "optical_frequencies_at_gamma_cm-1": [20, 23, 23, 30, 32, 35, 36, 37, 39, 45, 46, 50, 52, 52, 54, 57, 60, 64, 68, 68, 79, 80, 82, 85, 88, 89, 94, 97, 99, 99, 107, 113, 128, 130, 143, 149, 155, 158, 163, 163, 174, 174, 199, 202, 206, 211, 212, 234, 243, 246, 246, 255, 256, 256, 282, 290, 294, 304, 310, 322, 334, 337, 338, 378, 384, 386, 386, 387, 390, 404, 408, 432, 433, 435, 466], "highest_longitudinal_frequency_at_gamma_cm-1": 479, "frequencies_at_zone_boundary_cm-1": {"q = (1/2, 1/2, 1/2)": [-2, 21, 24, 26, 28, 29, 31, 34, 36, 38, 42, 44, 45, 48, 51, 52, 54, 60, 62, 68, 71, 72, 77, 79, 79, 84, 86, 90, 93, 93, 96, 101, 105, 106, 124, 125, 126, 137, 152, 157, 161, 168, 171, 176, 187, 198, 200, 211, 214, 220, 236, 237, 241, 243, 253, 262, 274, 277, 279, 290, 307, 312, 323, 327, 333, 346, 379, 380, 389, 389, 391, 395, 414, 421, 434, 437, 448, 474], "q = (1, 0, 0)": [4, 17, 18, 23, 25, 28, 32, 34, 35, 37, 40, 40, 43, 48, 49, 50, 53, 54, 55, 57, 63, 69, 73, 75, 76, 81, 88, 88, 88, 92, 98, 103, 109, 110, 118, 120, 128, 134, 134, 153, 161, 166, 166, 169, 194, 201, 205, 212, 214, 219, 231, 237, 237, 252, 270, 270, 276, 277, 279, 293, 295, 304, 318, 322, 334, 347, 379, 380, 390, 392, 396, 399, 408, 421, 439, 450, 454, 464], "q = (1/2, 1/2, 0)": [10, 17, 24, 26, 28, 29, 30, 33, 36, 40, 43, 43, 45, 46, 51, 54, 56, 60, 64, 65, 68, 71, 76, 77, 81, 85, 87, 91, 92, 93, 97, 101, 105, 106, 120, 127, 130, 132, 154, 162, 165, 168, 173, 177, 180, 190, 202, 212, 216, 223, 235, 236, 242, 245, 252, 263, 273, 276, 281, 289, 308, 309, 323, 324, 338, 344, 379, 380, 387, 388, 392, 394, 417, 421, 426, 436, 461, 469], "q = (0, 0, 1/2)": [12, 12, 19, 19, 24, 24, 28, 28, 30, 30, 41, 41, 48, 48, 50, 50, 53, 53, 61, 61, 67, 67, 69, 69, 85, 85, 90, 90, 91, 91, 94, 94, 104, 104, 121, 121, 133, 133, 159, 159, 160, 160, 171, 171, 196, 196, 201, 201, 212, 212, 237, 237, 249, 249, 255, 255, 277, 277, 296, 296, 308, 308, 334, 334, 338, 338, 385, 385, 388, 388, 392, 392, 408, 408, 433, 433, 462, 462], "q = (1, 0, 1/2)": [13, 13, 23, 23, 28, 28, 31, 31, 35, 35, 38, 38, 46, 46, 50, 50, 54, 54, 59, 59, 65, 65, 75, 75, 78, 78, 86, 86, 92, 92, 101, 101, 106, 106, 121, 121, 131, 131, 141, 141, 165, 165, 171, 171, 191, 191, 209, 209, 218, 218, 233, 233, 251, 251, 272, 272, 272, 272, 286, 286, 300, 300, 320, 320, 341, 341, 379, 379, 390, 390, 397, 397, 415, 415, 440, 440, 462, 462]}, "dispersion_cm-1": {"(ζ, 0, 0)": {"ζ = 0": [0, 0, 0, 22, 23, 23, 30, 32, 35, 37, 37, 39, 45, 47, 50, 52, 52, 55, 57, 60, 64, 68, 70, 79, 80, 83, 85, 88, 89, 94, 97, 99, 99, 107, 113, 130, 131, 143, 150, 155, 163, 163, 174, 174, 193, 199, 206, 210, 211, 212, 234, 243, 246, 246, 256, 256, 270, 282, 294, 297, 305, 310, 323, 334, 337, 338, 383, 384, 386, 387, 390, 402, 404, 408, 433, 435, 466, 471], "ζ = 1/2*": [-12, 11, 16, 18, 25, 25, 28, 31, 36, 37, 39, 42, 43, 44, 50, 50, 51, 52, 56, 56, 64, 67, 74, 74, 80, 86, 88, 88, 89, 91, 101, 101, 103, 107, 116, 126, 129, 134, 142, 151, 165, 166, 171, 173, 194, 195, 202, 204, 218, 221, 233, 240, 244, 250, 258, 260, 278, 279, 285, 290, 305, 309, 323, 324, 335, 345, 382, 384, 388, 389, 395, 399, 410, 416, 431, 437, 465, 467], "ζ = 1": [4, 17, 18, 23, 25, 28, 32, 34, 35, 37, 40, 40, 43, 48, 49, 50, 53, 54, 55, 57, 63, 69, 73, 75, 76, 81, 88, 88, 88, 92, 98, 103, 109, 110, 118, 120, 128, 134, 134, 153, 161, 166, 166, 169, 194, 201, 205, 212, 214, 219, 231, 237, 237, 252, 270, 270, 276, 277, 279, 293, 295, 304, 318, 322, 334, 347, 379, 380, 390, 392, 396, 399, 408, 421, 439, 450, 454, 464]}, "(0, ζ, 0)": {"ζ = 0": [0, 0, 0, 20, 23, 23, 32, 32, 35, 36, 37, 39, 46, 50, 52, 52, 52, 53, 57, 64, 68, 68, 70, 79, 81, 82, 85, 89, 93, 94, 97, 99, 106, 107, 113, 128, 130, 143, 149, 158, 163, 163, 174, 174, 180, 202, 206, 208, 211, 224, 238, 243, 246, 246, 255, 256, 271, 282, 290, 295, 305, 310, 322, 337, 337, 338, 378, 384, 386, 386, 387, 390, 408, 432, 433, 435, 447, 469], "ζ = 1/2*": [-8, 20, 22, 24, 28, 29, 32, 33, 35, 37, 39, 44, 45, 46, 50, 54, 57, 60, 63, 67, 70, 73, 73, 74, 79, 80, 85, 90, 92, 96, 99, 100, 105, 113, 116, 123, 129, 138, 155, 160, 165, 169, 169, 177, 184, 198, 203, 205, 216, 220, 235, 236, 238, 246, 256, 264, 270, 276, 287, 291, 304, 307, 321, 328, 335, 345, 379, 381, 386, 388, 391, 399, 415, 423, 431, 446, 447, 467], "ζ = 2/3": [-11, 19, 26, 28, 28, 30, 30, 36, 36, 40, 40, 42, 45, 46, 53, 54, 55, 56, 62, 64, 68, 74, 74, 75, 76, 78, 86, 90, 91, 97, 98, 102, 108, 113, 118, 121, 128, 135, 146, 155, 163, 166, 168, 173, 187, 201, 203, 207, 216, 220, 233, 234, 240, 250, 261, 269, 273, 273, 281, 291, 301, 306, 321, 325, 334, 346, 378, 381, 385, 391, 394, 401, 413, 419, 434, 449, 450, 467], "ζ = 1": [4, 17, 18, 23, 25, 28, 32, 34, 35, 37, 40, 40, 43, 48, 49, 50, 53, 54, 55, 57, 63, 69, 73, 75, 76, 81, 88, 88, 88, 92, 98, 103, 109, 110, 118, 120, 128, 134, 134, 153, 161, 166, 166, 169, 194, 201, 205, 212, 214, 219, 231, 237, 237, 252, 270, 270, 276, 277, 279, 293, 295, 304, 318, 322, 334, 347, 379, 380, 390, 392, 396, 399, 408, 421, 439, 450, 454, 464]}, "(0, 0, ζ)": {"ζ = 0": [0, 0, 0, 23, 23, 25, 30, 32, 35, 37, 37, 39, 45, 46, 50, 52, 52, 56, 57, 60, 64, 68, 70, 79, 80, 85, 88, 89, 90, 94, 97, 99, 99, 107, 113, 128, 130, 143, 151, 155, 163, 163, 174, 174, 182, 199, 203, 206, 211, 212, 234, 243, 246, 246, 256, 256, 272, 282, 294, 301, 305, 310, 333, 334, 337, 338, 384, 386, 386, 387, 390, 396, 404, 408, 433, 435, 458, 466], "ζ = 1/4*": [7, 8, 13, 20, 22, 27, 28, 31, 33, 34, 40, 40, 46, 47, 49, 52, 54, 54, 60, 60, 65, 68, 69, 74, 84, 85, 88, 90, 90, 94, 95, 96, 102, 106, 115, 126, 131, 138, 155, 157, 162, 163, 171, 173, 187, 200, 203, 203, 212, 212, 234, 240, 247, 248, 255, 256, 274, 281, 294, 299, 306, 310, 333, 334, 337, 338, 384, 386, 387, 387, 390, 394, 405, 408, 433, 434, 459, 465], "ζ = 1/2": [12, 12, 19, 19, 24, 24, 28, 28, 30, 30, 41, 41, 48, 48, 50, 50, 53, 53, 61, 61, 67, 67, 69, 69, 85, 85, 90, 90, 91, 91, 94, 94, 104, 104, 121, 121, 133, 133, 159, 159, 160, 160, 171, 171, 196, 196, 201, 201, 212, 212, 237, 237, 249, 249, 255, 255, 277, 277, 296, 296, 308, 308, 334, 334, 338, 338, 385, 385, 388, 388, 392, 392, 408, 408, 433, 433, 462, 462]}}, "density_of_states": {"bin_width_cm-1": 25, "percent_of_modes": [5, 13, 11, 11, 6, 4, 6, 3, 5, 5, 4, 4, 4, 3, 0, 8, 3, 3, 2, 0], "percent_imaginary": 0.5}, "mean_frequency_cm-1": null, "zero_point_energy_meV_per_atom": null, "vibrational_entropy_J_per_K_mol_atoms": null, "isochoric_heat_capacity_J_per_K_mol_atoms": null}, "ground_state": {"method": "r²SCAN+rVV10", "program": "our DFT code", "energy_above_hull_meV_per_atom": 110, "magnetic_order": "none"}, "notes_on_the_results": {"notes": ["The force constants are from frozen waves at 6 distinct wavevectors, on a superlattice that is at least 14 Å across. One more wave was calculated, where the interpolation was imaginary. One further wave was calculated apart, and the interpolation doesn't use it.", "It isn't settled whether any mode is imaginary. The lowest calculated mode is 11i cm⁻¹ at q = (0, 2/3, 0). That mode's stiffness is within the calculation's noise of zero. It has 43% of its kinetic energy on Sn, 34% on F and 23% on In. F moves furthest.", "The sums over the modes don't count as values, since they need every mode to be real, which is in doubt. With every imaginary mode, which is 0.5% of all, taken as a real one of the same size, the sums over the zone give a mean frequency of 182 cm⁻¹, a zero-point energy of 33.9 meV per atom, and at 298 K an entropy of 38.5 and a heat capacity of 22.8 J/(K·mol of atoms). The lowest gap in the spectrum runs from 312 to 318 cm⁻¹.", "The dispersion's lines are in the reciprocal axes of the conventional cell, and run from Γ up to the wave that doubles the primitive cell. A point with * is interpolated, which is least sure for the lowest branches, and can make a real mode imaginary. At ζ = 0 the longitudinal modes have their shift for that direction. A mode with * that lies below the lowest calculated one may be the interpolation's own error. Here the interpolation may well make the lowest modes too soft.", "The remaining notes are on the crystal's structure and ground state.", "The crystal's relaxation moved far from the starting structure.", "The crystal's strongest bonds, judged by their lengths, formed chains before its relaxation, and now form a three-dimensional network.", "Started from a learned potential's guess instead, DFT relaxes the crystal into another form, with space group C2/c and 19.93 Å³ per atom, which is 18 meV per atom lower, and which the energy above the hull doesn't count."]}, "run_times": {"this_property": ["Our DFT code, r²SCAN+rVV10 single point, 244 runs: from 12 s (26 atoms, 32 k-points) to 2.4 min (104 atoms, 15 k-points) on 16 vCPUs, summing to 2.8 h.", "Our DFT code, r²SCAN DFPT permittivity and Born charges with their ground state (26 atoms, 18 k-points, further k-points of its own for the field's response): 39 s on 16 vCPUs (AMD EPYC).", "phonopy, phonon spectrum and thermal properties from given force constants (26 atoms): 6 s on 4 vCPUs (AMD EPYC).", "phonopy, phonon density of states from given force constants (26 atoms): 3 s on 4 vCPUs (AMD EPYC).", "phonopy, phonon dispersion from given force constants (26 atoms): 2 s on 4 vCPUs (AMD EPYC).", "Together these used 45 vCPU-hours."]}}